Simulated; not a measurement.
{"series": "on Si(100)-(2×1), with one H on each dimer atom: a precursor of Al binds at Si–H and loses H as H₂", "what_changes": "the rest of the precursor", "about": "These values are gathered from the members' own records, and the series may have further members that aren't given here. A pair of members is compared in the methods that have both. The methods disagree on it if two put it in opposite orders, each by more than any stated margin, and it's otherwise too close to tell if one is within that margin. Signs are counted likewise. A percentage is null where the mean size is within the margin. Agreement between methods doesn't show that they're right.", "quantities": [{"quantity": "the barrier from the lowest earlier minimum on the surface to the saddle, in eV", "methods_and_checks": ["Plane-wave PAW DFT on slabs in VASP 6.6.1, with no zero-point terms. A learned potential proposed the structures, r²SCAN+rVV10 converged them, and any other method is a single point on those. This sort of step hasn't been checked against measurements. Where 17 of our saddles' energies from the gas were set against experiments, mostly for small molecules on silicon and metals, r²SCAN+rVV10 was off by 0.38 eV on average (70% of their mean size), and too low in 16. On the same structures the error was 0.30 eV (55%) in rev-vdW-DF2, 0.28 eV (51%) in RPBE. These checks, and any counts of repeated searches, are from calculations in our DFT code, another code. On our DFT code's structures for 81 cases, VASP's barriers and energies differed from that code's by a mean 0.016 eV in r²SCAN+rVV10 (1.4% of their mean size), by 0.009 eV or less in HSE06-D3(BJ) and RPBE (under 1%), and by 0.031 eV in rev-vdW-DF2 (3%). In the 38 quickest of 64 cases that were repeated whole, r²SCAN+rVV10's values differed by a median 0.013 eV (1%). But three of those searches ended with another path or site, and had values up to fourfold, or 1.5 eV, apart. RPBE has no dispersion term, so can put a state that dispersion binds, as it does a large adsorbed molecule, far too high. The methods' agreement is therefore also counted without it. A value “on a cluster” is a hybrid's on the slab, corrected to the named method on a cluster that is cut from it, and so isn't independent of that hybrid's."], "members": [{"member": "AlHMe₂ monomer", "r²SCAN+rVV10": 0.88, "CCSD(T) on a cluster": 1.26, "HSE06-D3(BJ)": 1.0, "rev-vdW-DF2": 0.89, "RPBE": 0.8, "ωB97M-V on a cluster": 1.31}, {"member": "AlH₃(NEtMe₂)", "r²SCAN+rVV10": 1.15, "CCSD(T) on a cluster": 1.48, "HSE06-D3(BJ)": 1.18, "rev-vdW-DF2": 1.13, "RPBE": 1.11, "ωB97M-V on a cluster": 1.49}, {"member": "AlH₃(NMe₃)", "note": "Its own record lists a doubt.", "r²SCAN+rVV10": 1.16, "CCSD(T) on a cluster": 1.5, "HSE06-D3(BJ)": 1.19, "rev-vdW-DF2": 1.13, "RPBE": 1.11, "ωB97M-V on a cluster": 1.5}], "agreement": {"margin": 0.03, "all methods but CCSD(T) on a cluster and RPBE and ωB97M-V on a cluster": {"on_each_member's_sign": {"agree": 3, "disagree": 0}, "on_each_pair's_order": {"agree": 2, "disagree": 0, "too_close_to_tell": 1}}, "all methods": {"on_each_member's_sign": {"agree": 3, "disagree": 0}, "on_each_pair's_order": {"agree": 2, "disagree": 0, "too_close_to_tell": 1}}, "HSE06-D3(BJ) against r²SCAN+rVV10": {"on_each_member's_sign": {"agree": 3, "disagree": 0}, "on_each_pair's_order": {"agree": 2, "disagree": 0, "too_close_to_tell": 1}, "mean_difference": 0.06, "mean_absolute_difference_as_percent_of_the_mean_size": 5.6, "mean_absolute_difference_in_changes_between_members_as_percent_of_their_mean_size": 32.1}, "rev-vdW-DF2 against r²SCAN+rVV10": {"on_each_member's_sign": {"agree": 3, "disagree": 0}, "on_each_pair's_order": {"agree": 2, "disagree": 0, "too_close_to_tell": 1}, "mean_difference": -0.0133, "mean_absolute_difference_as_percent_of_the_mean_size": 1.9, "mean_absolute_difference_in_changes_between_members_as_percent_of_their_mean_size": 14.3}, "CCSD(T) on a cluster against r²SCAN+rVV10": {"on_each_member's_sign": {"agree": 3, "disagree": 0}, "on_each_pair's_order": {"agree": 2, "disagree": 0, "too_close_to_tell": 1}, "mean_difference": 0.35, "mean_absolute_difference_as_percent_of_the_mean_size": 32.9, "mean_absolute_difference_in_changes_between_members_as_percent_of_their_mean_size": 17.9}, "RPBE against r²SCAN+rVV10": {"on_each_member's_sign": {"agree": 3, "disagree": 0}, "on_each_pair's_order": {"agree": 2, "disagree": 0, "too_close_to_tell": 1}, "mean_difference": -0.0567, "mean_absolute_difference_as_percent_of_the_mean_size": 5.3, "mean_absolute_difference_in_changes_between_members_as_percent_of_their_mean_size": 14.3}, "ωB97M-V on a cluster against r²SCAN+rVV10": {"on_each_member's_sign": {"agree": 3, "disagree": 0}, "on_each_pair's_order": {"agree": 2, "disagree": 0, "too_close_to_tell": 1}, "mean_difference": 0.37, "mean_absolute_difference_as_percent_of_the_mean_size": 34.8, "mean_absolute_difference_in_changes_between_members_as_percent_of_their_mean_size": 32.1}}}, {"quantity": "the largest rise on the whole way from the reactants to the products, any desorption included, in eV", "methods_and_checks": ["Plane-wave PAW DFT on slabs in VASP 6.6.1, with no zero-point terms. A learned potential proposed the structures, r²SCAN+rVV10 converged them, and any other method is a single point on those. This sort of step hasn't been checked against measurements. Where 17 of our saddles' energies from the gas were set against experiments, mostly for small molecules on silicon and metals, r²SCAN+rVV10 was off by 0.38 eV on average (70% of their mean size), and too low in 16. On the same structures the error was 0.30 eV (55%) in rev-vdW-DF2, 0.28 eV (51%) in RPBE. These checks, and any counts of repeated searches, are from calculations in our DFT code, another code. On our DFT code's structures for 81 cases, VASP's barriers and energies differed from that code's by a mean 0.016 eV in r²SCAN+rVV10 (1.4% of their mean size), by 0.009 eV or less in HSE06-D3(BJ) and RPBE (under 1%), and by 0.031 eV in rev-vdW-DF2 (3%). In the 38 quickest of 64 cases that were repeated whole, r²SCAN+rVV10's values differed by a median 0.013 eV (1%). But three of those searches ended with another path or site, and had values up to fourfold, or 1.5 eV, apart. RPBE has no dispersion term, so can put a state that dispersion binds, as it does a large adsorbed molecule, far too high. The methods' agreement is therefore also counted without it. A value “on a cluster” is a hybrid's on the slab, corrected to the named method on a cluster that is cut from it, and so isn't independent of that hybrid's."], "members": [{"member": "AlHMe₂ monomer", "r²SCAN+rVV10": 0.88, "CCSD(T) on a cluster": 1.26, "HSE06-D3(BJ)": 1.0, "rev-vdW-DF2": 0.89, "RPBE": 1.02, "ωB97M-V on a cluster": 1.31}, {"member": "AlH₃(NEtMe₂)", "r²SCAN+rVV10": 1.15, "CCSD(T) on a cluster": 1.48, "HSE06-D3(BJ)": 1.18, "rev-vdW-DF2": 1.13, "RPBE": 1.38, "ωB97M-V on a cluster": 1.49}, {"member": "AlH₃(NMe₃)", "note": "Its own record lists a doubt.", "r²SCAN+rVV10": 1.16, "CCSD(T) on a cluster": 1.5, "HSE06-D3(BJ)": 1.19, "rev-vdW-DF2": 1.13, "RPBE": 1.37, "ωB97M-V on a cluster": 1.5}], "agreement": {"margin": 0.03, "all methods but CCSD(T) on a cluster and RPBE and ωB97M-V on a cluster": {"on_each_member's_sign": {"agree": 3, "disagree": 0}, "on_each_pair's_order": {"agree": 2, "disagree": 0, "too_close_to_tell": 1}}, "all methods": {"on_each_member's_sign": {"agree": 3, "disagree": 0}, "on_each_pair's_order": {"agree": 2, "disagree": 0, "too_close_to_tell": 1}}, "HSE06-D3(BJ) against r²SCAN+rVV10": {"on_each_member's_sign": {"agree": 3, "disagree": 0}, "on_each_pair's_order": {"agree": 2, "disagree": 0, "too_close_to_tell": 1}, "mean_difference": 0.06, "mean_absolute_difference_as_percent_of_the_mean_size": 5.6, "mean_absolute_difference_in_changes_between_members_as_percent_of_their_mean_size": 32.1}, "rev-vdW-DF2 against r²SCAN+rVV10": {"on_each_member's_sign": {"agree": 3, "disagree": 0}, "on_each_pair's_order": {"agree": 2, "disagree": 0, "too_close_to_tell": 1}, "mean_difference": -0.0133, "mean_absolute_difference_as_percent_of_the_mean_size": 1.9, "mean_absolute_difference_in_changes_between_members_as_percent_of_their_mean_size": 14.3}, "CCSD(T) on a cluster against r²SCAN+rVV10": {"on_each_member's_sign": {"agree": 3, "disagree": 0}, "on_each_pair's_order": {"agree": 2, "disagree": 0, "too_close_to_tell": 1}, "mean_difference": 0.35, "mean_absolute_difference_as_percent_of_the_mean_size": 32.9, "mean_absolute_difference_in_changes_between_members_as_percent_of_their_mean_size": 17.9}, "RPBE against r²SCAN+rVV10": {"on_each_member's_sign": {"agree": 3, "disagree": 0}, "on_each_pair's_order": {"agree": 2, "disagree": 0, "too_close_to_tell": 1}, "mean_difference": 0.193, "mean_absolute_difference_as_percent_of_the_mean_size": 18.2, "mean_absolute_difference_in_changes_between_members_as_percent_of_their_mean_size": 32.1}, "ωB97M-V on a cluster against r²SCAN+rVV10": {"on_each_member's_sign": {"agree": 3, "disagree": 0}, "on_each_pair's_order": {"agree": 2, "disagree": 0, "too_close_to_tell": 1}, "mean_difference": 0.37, "mean_absolute_difference_as_percent_of_the_mean_size": 34.8, "mean_absolute_difference_in_changes_between_members_as_percent_of_their_mean_size": 32.1}}}, {"quantity": "the saddle's energy from the gas, in eV", "methods_and_checks": ["Plane-wave PAW DFT on slabs in VASP 6.6.1, with no zero-point terms. A learned potential proposed the structures, r²SCAN+rVV10 converged them, and any other method is a single point on those. This sort of step hasn't been checked against measurements. Where 17 of our saddles' energies from the gas were set against experiments, mostly for small molecules on silicon and metals, r²SCAN+rVV10 was off by 0.38 eV on average (70% of their mean size), and too low in 16. On the same structures the error was 0.30 eV (55%) in rev-vdW-DF2, 0.28 eV (51%) in RPBE. These checks, and any counts of repeated searches, are from calculations in our DFT code, another code. On our DFT code's structures for 81 cases, VASP's barriers and energies differed from that code's by a mean 0.016 eV in r²SCAN+rVV10 (1.4% of their mean size), by 0.009 eV or less in HSE06-D3(BJ) and RPBE (under 1%), and by 0.031 eV in rev-vdW-DF2 (3%). In the 38 quickest of 64 cases that were repeated whole, r²SCAN+rVV10's values differed by a median 0.013 eV (1%). But three of those searches ended with another path or site, and had values up to fourfold, or 1.5 eV, apart. RPBE has no dispersion term, so can put a state that dispersion binds, as it does a large adsorbed molecule, far too high. The methods' agreement is therefore also counted without it. A value “on a cluster” is a hybrid's on the slab, corrected to the named method on a cluster that is cut from it, and so isn't independent of that hybrid's."], "members": [{"member": "AlHMe₂ monomer", "r²SCAN+rVV10": 0.17, "CCSD(T) on a cluster": 0.45, "HSE06-D3(BJ)": 0.1, "rev-vdW-DF2": 0.18, "RPBE": 1.02, "ωB97M-V on a cluster": 0.46}, {"member": "AlH₃(NEtMe₂)", "r²SCAN+rVV10": 0.69, "CCSD(T) on a cluster": 0.96, "HSE06-D3(BJ)": 0.61, "rev-vdW-DF2": 0.64, "RPBE": 1.38, "ωB97M-V on a cluster": 0.93}, {"member": "AlH₃(NMe₃)", "note": "Its own record lists a doubt.", "r²SCAN+rVV10": 0.73, "CCSD(T) on a cluster": 1.01, "HSE06-D3(BJ)": 0.65, "rev-vdW-DF2": 0.68, "RPBE": 1.37, "ωB97M-V on a cluster": 0.98}], "agreement": {"margin": 0.03, "all methods but CCSD(T) on a cluster and RPBE and ωB97M-V on a cluster": {"on_each_member's_sign": {"agree": 3, "disagree": 0}, "on_each_pair's_order": {"agree": 3, "disagree": 0}}, "all methods": {"on_each_member's_sign": {"agree": 3, "disagree": 0}, "on_each_pair's_order": {"agree": 2, "disagree": 0, "too_close_to_tell": 1}}, "HSE06-D3(BJ) against r²SCAN+rVV10": {"on_each_member's_sign": {"agree": 3, "disagree": 0}, "on_each_pair's_order": {"agree": 3, "disagree": 0}, "mean_difference": -0.0767, "mean_absolute_difference_as_percent_of_the_mean_size": 14.5, "mean_absolute_difference_in_changes_between_members_as_percent_of_their_mean_size": 1.8}, "rev-vdW-DF2 against r²SCAN+rVV10": {"on_each_member's_sign": {"agree": 3, "disagree": 0}, "on_each_pair's_order": {"agree": 3, "disagree": 0}, "mean_difference": -0.03, "mean_absolute_difference_as_percent_of_the_mean_size": 6.9, "mean_absolute_difference_in_changes_between_members_as_percent_of_their_mean_size": 10.7}, "CCSD(T) on a cluster against r²SCAN+rVV10": {"on_each_member's_sign": {"agree": 3, "disagree": 0}, "on_each_pair's_order": {"agree": 3, "disagree": 0}, "mean_difference": 0.277, "mean_absolute_difference_as_percent_of_the_mean_size": 52.2, "mean_absolute_difference_in_changes_between_members_as_percent_of_their_mean_size": 1.8}, "RPBE against r²SCAN+rVV10": {"on_each_member's_sign": {"agree": 3, "disagree": 0}, "on_each_pair's_order": {"agree": 2, "disagree": 0, "too_close_to_tell": 1}, "mean_difference": 0.727, "mean_absolute_difference_as_percent_of_the_mean_size": 137.1, "mean_absolute_difference_in_changes_between_members_as_percent_of_their_mean_size": 37.5}, "ωB97M-V on a cluster against r²SCAN+rVV10": {"on_each_member's_sign": {"agree": 3, "disagree": 0}, "on_each_pair's_order": {"agree": 3, "disagree": 0}, "mean_difference": 0.26, "mean_absolute_difference_as_percent_of_the_mean_size": 49.1, "mean_absolute_difference_in_changes_between_members_as_percent_of_their_mean_size": 8.9}}}, {"quantity": "the adsorption energy, in eV", "methods_and_checks": ["Plane-wave PAW DFT on slabs in VASP 6.6.1, with no zero-point terms. A learned potential proposed the structures, r²SCAN+rVV10 converged them, and any other method is a single point on those. This sort of step hasn't been checked against measurements. Where 17 of our saddles' energies from the gas were set against experiments, mostly for small molecules on silicon and metals, r²SCAN+rVV10 was off by 0.38 eV on average (70% of their mean size), and too low in 16. On the same structures the error was 0.30 eV (55%) in rev-vdW-DF2, 0.28 eV (51%) in RPBE. These checks, and any counts of repeated searches, are from calculations in our DFT code, another code. On our DFT code's structures for 81 cases, VASP's barriers and energies differed from that code's by a mean 0.016 eV in r²SCAN+rVV10 (1.4% of their mean size), by 0.009 eV or less in HSE06-D3(BJ) and RPBE (under 1%), and by 0.031 eV in rev-vdW-DF2 (3%). In the 38 quickest of 64 cases that were repeated whole, r²SCAN+rVV10's values differed by a median 0.013 eV (1%). But three of those searches ended with another path or site, and had values up to fourfold, or 1.5 eV, apart. RPBE has no dispersion term, so can put a state that dispersion binds, as it does a large adsorbed molecule, far too high. The methods' agreement is therefore also counted without it. A value “on a cluster” is a hybrid's on the slab, corrected to the named method on a cluster that is cut from it, and so isn't independent of that hybrid's."], "members": [{"member": "AlHMe₂ monomer", "r²SCAN+rVV10": -0.71, "CCSD(T) on a cluster": -0.81, "HSE06-D3(BJ)": -0.9, "rev-vdW-DF2": -0.71, "RPBE": 0.22, "ωB97M-V on a cluster": -0.85}, {"member": "AlH₃(NEtMe₂)", "r²SCAN+rVV10": -0.45, "CCSD(T) on a cluster": -0.53, "HSE06-D3(BJ)": -0.58, "rev-vdW-DF2": -0.48, "RPBE": 0.28, "ωB97M-V on a cluster": -0.56}, {"member": "AlH₃(NMe₃)", "note": "Its own record lists a doubt.", "r²SCAN+rVV10": -0.42, "CCSD(T) on a cluster": -0.49, "HSE06-D3(BJ)": -0.55, "rev-vdW-DF2": -0.45, "RPBE": 0.27, "ωB97M-V on a cluster": -0.53}], "agreement": {"margin": 0.03, "all methods but CCSD(T) on a cluster and RPBE and ωB97M-V on a cluster": {"on_each_member's_sign": {"agree": 3, "disagree": 0}, "on_each_pair's_order": {"agree": 2, "disagree": 0, "too_close_to_tell": 1}}, "all methods": {"on_each_member's_sign": {"agree": 0, "disagree": 3}, "on_each_pair's_order": {"agree": 2, "disagree": 0, "too_close_to_tell": 1}}, "HSE06-D3(BJ) against r²SCAN+rVV10": {"on_each_member's_sign": {"agree": 3, "disagree": 0}, "on_each_pair's_order": {"agree": 2, "disagree": 0, "too_close_to_tell": 1}, "mean_difference": -0.15, "mean_absolute_difference_as_percent_of_the_mean_size": 28.5, "mean_absolute_difference_in_changes_between_members_as_percent_of_their_mean_size": 20.7}, "rev-vdW-DF2 against r²SCAN+rVV10": {"on_each_member's_sign": {"agree": 3, "disagree": 0}, "on_each_pair's_order": {"agree": 2, "disagree": 0, "too_close_to_tell": 1}, "mean_difference": -0.02, "mean_absolute_difference_as_percent_of_the_mean_size": 3.8, "mean_absolute_difference_in_changes_between_members_as_percent_of_their_mean_size": 10.3}, "CCSD(T) on a cluster against r²SCAN+rVV10": {"on_each_member's_sign": {"agree": 3, "disagree": 0}, "on_each_pair's_order": {"agree": 2, "disagree": 0, "too_close_to_tell": 1}, "mean_difference": -0.0833, "mean_absolute_difference_as_percent_of_the_mean_size": 15.8, "mean_absolute_difference_in_changes_between_members_as_percent_of_their_mean_size": 10.3}, "RPBE against r²SCAN+rVV10": {"on_each_member's_sign": {"agree": 0, "disagree": 3}, "on_each_pair's_order": {"agree": 2, "disagree": 0, "too_close_to_tell": 1}, "mean_difference": 0.783, "mean_absolute_difference_as_percent_of_the_mean_size": 148.7, "mean_absolute_difference_in_changes_between_members_as_percent_of_their_mean_size": 82.8}, "ωB97M-V on a cluster against r²SCAN+rVV10": {"on_each_member's_sign": {"agree": 3, "disagree": 0}, "on_each_pair's_order": {"agree": 2, "disagree": 0, "too_close_to_tell": 1}, "mean_difference": -0.12, "mean_absolute_difference_as_percent_of_the_mean_size": 22.8, "mean_absolute_difference_in_changes_between_members_as_percent_of_their_mean_size": 10.3}}}, {"quantity": "the reaction energy, in eV", "methods_and_checks": ["Plane-wave PAW DFT on slabs in VASP 6.6.1, with no zero-point terms. A learned potential proposed the structures, r²SCAN+rVV10 converged them, and any other method is a single point on those. This sort of step hasn't been checked against measurements. Where 17 of our saddles' energies from the gas were set against experiments, mostly for small molecules on silicon and metals, r²SCAN+rVV10 was off by 0.38 eV on average (70% of their mean size), and too low in 16. On the same structures the error was 0.30 eV (55%) in rev-vdW-DF2, 0.28 eV (51%) in RPBE. These checks, and any counts of repeated searches, are from calculations in our DFT code, another code. On our DFT code's structures for 81 cases, VASP's barriers and energies differed from that code's by a mean 0.016 eV in r²SCAN+rVV10 (1.4% of their mean size), by 0.009 eV or less in HSE06-D3(BJ) and RPBE (under 1%), and by 0.031 eV in rev-vdW-DF2 (3%). In the 38 quickest of 64 cases that were repeated whole, r²SCAN+rVV10's values differed by a median 0.013 eV (1%). But three of those searches ended with another path or site, and had values up to fourfold, or 1.5 eV, apart. RPBE has no dispersion term, so can put a state that dispersion binds, as it does a large adsorbed molecule, far too high. The methods' agreement is therefore also counted without it. A value “on a cluster” is a hybrid's on the slab, corrected to the named method on a cluster that is cut from it, and so isn't independent of that hybrid's."], "members": [{"member": "AlHMe₂ monomer", "r²SCAN+rVV10": -0.48, "CCSD(T) on a cluster": -0.5, "HSE06-D3(BJ)": -0.6, "rev-vdW-DF2": -0.54, "RPBE": -0.01, "ωB97M-V on a cluster": -0.41}, {"member": "AlH₃(NEtMe₂)", "r²SCAN+rVV10": -0.66, "HSE06-D3(BJ)": -0.78, "rev-vdW-DF2": -0.72, "RPBE": 0.02}, {"member": "AlH₃(NMe₃)", "note": "Its own record lists a doubt.", "r²SCAN+rVV10": -0.58, "CCSD(T) on a cluster": -0.59, "HSE06-D3(BJ)": -0.71, "rev-vdW-DF2": -0.65, "RPBE": -0.01, "ωB97M-V on a cluster": -0.53}], "agreement": {"margin": 0.03, "all methods but CCSD(T) on a cluster and RPBE and ωB97M-V on a cluster": {"on_each_member's_sign": {"agree": 3, "disagree": 0}, "on_each_pair's_order": {"agree": 3, "disagree": 0}}, "all methods": {"on_each_member's_sign": {"agree": 0, "disagree": 0, "too_close_to_tell": 3}, "on_each_pair's_order": {"agree": 0, "disagree": 0, "too_close_to_tell": 3}}, "HSE06-D3(BJ) against r²SCAN+rVV10": {"on_each_member's_sign": {"agree": 3, "disagree": 0}, "on_each_pair's_order": {"agree": 3, "disagree": 0}, "mean_difference": -0.123, "mean_absolute_difference_as_percent_of_the_mean_size": 21.5, "mean_absolute_difference_in_changes_between_members_as_percent_of_their_mean_size": 5.6}, "rev-vdW-DF2 against r²SCAN+rVV10": {"on_each_member's_sign": {"agree": 3, "disagree": 0}, "on_each_pair's_order": {"agree": 3, "disagree": 0}, "mean_difference": -0.0633, "mean_absolute_difference_as_percent_of_the_mean_size": 11.0, "mean_absolute_difference_in_changes_between_members_as_percent_of_their_mean_size": 5.6}, "RPBE against r²SCAN+rVV10": {"on_each_member's_sign": {"agree": 0, "disagree": 0, "too_close_to_tell": 3}, "on_each_pair's_order": {"agree": 0, "disagree": 0, "too_close_to_tell": 3}, "mean_difference": 0.573, "mean_absolute_difference_as_percent_of_the_mean_size": 100.0, "mean_absolute_difference_in_changes_between_members_as_percent_of_their_mean_size": 116.7}, "CCSD(T) on a cluster against r²SCAN+rVV10": {"on_each_member's_sign": {"agree": 2, "disagree": 0}, "on_each_pair's_order": {"agree": 1, "disagree": 0}, "mean_difference": -0.015, "mean_absolute_difference_as_percent_of_the_mean_size": 2.8, "mean_absolute_difference_in_changes_between_members_as_percent_of_their_mean_size": 10.0}, "ωB97M-V on a cluster against r²SCAN+rVV10": {"on_each_member's_sign": {"agree": 2, "disagree": 0}, "on_each_pair's_order": {"agree": 1, "disagree": 0}, "mean_difference": 0.06, "mean_absolute_difference_as_percent_of_the_mean_size": 11.3, "mean_absolute_difference_in_changes_between_members_as_percent_of_their_mean_size": 20.0}}}]}